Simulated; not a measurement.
{"formula": "SrAu3Ga5", "space_group": "Cmcm", "property": "electric field gradients and quadrupole couplings", "method": {"name": "r²SCAN", "program": "dft", "known_error": "These runs use's own PAW data, which differ from the ground state's."}, "notes": ["The gradients are for atoms at rest. Vzz is the tensor's principal value of largest size. A coupling is the size of eQVzz/h, for the isotope's tabulated quadrupole moment Q (Stone, IAEA, INDC(NDS)-0833, 2021). A site's number counts its element's sites in the structure's order.", "Spin–orbit coupling is left out, which can move the gradients at and beside Au. In our tests it moved some heavy elements' by next to nothing, and Bi's in Bi₂Se₃ by over half."], "caution": "Some of these results are doubtful; see the notes after them.", "values": {"sites": {"Sr": {"Vzz_1e21_V_per_m2": 1.72, "asymmetry": 0.31, "isotope": "87Sr", "quadrupole_coupling_size_MHz": 12.7, "highest_NQR_line_MHz": 2.1}, "Au1": {"Vzz_1e21_V_per_m2": 18.0, "asymmetry": 0.24, "Vzz_axis": "along b", "isotope": "197Au", "quadrupole_coupling_size_MHz": 238, "highest_NQR_line_MHz": 120}, "Au2": {"Vzz_1e21_V_per_m2": -11.8, "asymmetry": 0.13, "Vzz_axis": "towards a neighbouring Ga", "isotope": "197Au", "quadrupole_coupling_size_MHz": 156, "highest_NQR_line_MHz": 78.0}, "Ga1": {"Vzz_1e21_V_per_m2": 9.35, "asymmetry": 0.5, "isotope": "69Ga", "quadrupole_coupling_size_MHz": 38.6, "highest_NQR_line_MHz": 20.1}, "Ga2": {"Vzz_1e21_V_per_m2": -6.0, "asymmetry": 0.99, "isotope": "69Ga", "quadrupole_coupling_size_MHz": 24.8, "highest_NQR_line_MHz": 14.3}, "Ga3": {"Vzz_1e21_V_per_m2": -3.84, "asymmetry": 1.0, "isotope": "69Ga", "quadrupole_coupling_size_MHz": 15.9, "highest_NQR_line_MHz": 9.15}}}, "structure": {"cell": {"a": 4.185, "b": 13.073, "c": 13.372}, "sites": [["Sr", "4c", 0, 0.162, 0.25], ["Au", "4c", 0, 0.8784, 0.25], ["Au", "8f", 0, 0.3805, 0.5524], ["Ga", "4a", 0, 0, 0], ["Ga", "8f", 0, 0.19, 0.5687], ["Ga", "8f", 0, 0.4493, 0.1513]], "relaxed_in": "r²SCAN", "starting_structure": "a calculated one from the Alexandria database"}, "ground_state": {"method": "r²SCAN", "program": "dft", "energy_above_hull_meV_per_atom": 66, "magnetic_order": "none"}, "notes_on_the_results": {"notes": ["By Löwdin's projections in the DFT code, Au1's d orbitals hold 9.57 electrons, and dxy + dx²−y² − (dxz + dyz)/2 − dz² is −0.09, with z along the axis of Vzz; Au2's d orbitals hold 9.56 electrons, and dxy + dx²−y² − (dxz + dyz)/2 − dz² is +0.05, with z along the axis of Vzz. These counts move charge from anions to cations, so they compare only between sites with like neighbours, and to about 0.03 electron. A positive imbalance makes Vzz more positive, but uneven p orbitals, which aren't counted, often outweigh it.", "The gradient at Au1 and Au2 is less sure than the known error says. Those of linear gold(I) were 11 to 38% too small, and those of square-planar gold(III) up to 1.9 mm/s off, most of all where the measured one is near zero.", "At Sr, Ga1, Ga2 and Ga3, a coarser mesh of k-points may change the gradient by up to a quarter, or by 0.04 × 10²¹ V/m² where it is small.", "Where the asymmetry is near 1, Vzz's sign and axis say little."]}, "run_times": {"this_property": ["r²SCAN single point with electric field gradients (18 atoms, 576 k-points): 1.9 min on 4 vCPUs (Intel Xeon).", "r²SCAN single point with electric field gradients on a coarser k-mesh as a check (18 atoms, 288 k-points): 2.7 min on 4 vCPUs (Intel Xeon).", "r²SCAN single point (18 atoms, 288 k-points): 40 s on 16 vCPUs (Intel Xeon).", "Together these used 29 vCPU-minutes."]}}